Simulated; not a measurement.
{"series": "Ir(MeCp)(chd)* + H* → Ir(chd)* + MeCpH* (MeCpH is 1-methylcyclopentadiene, C6H8) (MeCp is methylcyclopentadienyl, C6H7) (chd is 1,3-cyclohexadiene, C6H8), on the clean faces of conductors", "what_changes": "the face", "about": "These values are gathered from the members' own records, and the series may have further members that aren't given here. A pair of members is compared in the methods that have both. The methods disagree on it if two put it in opposite orders, each by more than any stated margin, and it's otherwise too close to tell if one is within that margin. Signs are counted likewise. A percentage is null where the mean size is within the margin. Agreement between methods doesn't show that they're right.", "quantities": [{"quantity": "the reaction's energy, in eV", "methods_and_checks": ["Plane-wave PAW DFT. rev-vdW-DF2 made the structures and vibrations, from starts that learned potentials proposed, and r²SCAN+rVV10, optB88-vdW and RPBE are single points on those structures. optB88-vdW is close kin to rev-vdW-DF2, so their agreement shows little, and RPBE has no dispersion, so it binds large fragments too weakly. A star marks what is adsorbed. Each fragment is alone in its cell on a clean face, where a film that grows is crowded and rough. Energies are electronic, with no zero-point energy unless they say so. Against 9 binding energies of H, O and small molecules on Ru, Rh and Ir, derived from measurements, the mean absolute error was 0.33 eV (29% of the mean size) in rev-vdW-DF2, 0.49 (43%) in r²SCAN+rVV10, 0.33 (29%) in optB88-vdW and 0.29 (25%) in RPBE. In rev-vdW-DF2, all of them were too strong. RPBE's error is mostly that of NH₃ and two alkanes, which it binds too weakly or not at all. In rev-vdW-DF2, 7 differences between them of over 0.2 eV (0.61 on average) were 25% off, and 100% had the right sign. So rev-vdW-DF2 missed our pass mark (0.2 eV and 25%, with differences under 50% off and 85% right in sign). Trends between faces are barely tested. No measured case had a halogen, a precursor or a large ligand, or was on Mo or a compound. In all 26 whole reactions that were checked against tabulated enthalpies (of metal halides, carbonyls and RuO₄), all four methods put the way from the gaseous precursor to the film too far uphill, by a mean 1.6 to 1.9 eV a molecule (47% to 57% of the mean size). Their spread doesn't show this error, and how it's shared among the steps is unknown."], "members": [{"member": "Ir(100)", "note": "Ir(MeCp)(chd)* has a ring that lies on the slab, and holds its Ir by only one carbon, so it's well on the way to splitting.", "rev-vdW-DF2": -0.4, "r²SCAN+rVV10": -0.35, "optB88-vdW": -0.5, "RPBE": -0.78}, {"member": "Ir(111)", "note": "Ir(MeCp)(chd)* is taken as it lands from the gas, with no full bond from its Ir to the slab. A form with one may be much lower, and may be the one in which it lands on another face.", "rev-vdW-DF2": -2.58, "r²SCAN+rVV10": -2.72, "optB88-vdW": -2.5, "RPBE": -1.98}, {"member": "Ir(211)", "note": "Ir(MeCp)(chd)* has a ring that lies on the slab, and holds its Ir by only one carbon, so it's well on the way to splitting.", "rev-vdW-DF2": -1.07, "r²SCAN+rVV10": -1.08, "optB88-vdW": -1.16, "RPBE": -1.34}], "agreement": {"margin": 0.05, "all methods but RPBE": {"on_each_member's_sign": {"agree": 3, "disagree": 0}, "on_each_pair's_order": {"agree": 3, "disagree": 0}}, "all methods": {"on_each_member's_sign": {"agree": 3, "disagree": 0}, "on_each_pair's_order": {"agree": 3, "disagree": 0}}, "r²SCAN+rVV10 against rev-vdW-DF2": {"on_each_member's_sign": {"agree": 3, "disagree": 0}, "on_each_pair's_order": {"agree": 3, "disagree": 0}, "mean_difference": -0.0333, "mean_absolute_difference_as_percent_of_the_mean_size": 4.9, "mean_absolute_difference_in_changes_between_members_as_percent_of_their_mean_size": 8.7}, "optB88-vdW against rev-vdW-DF2": {"on_each_member's_sign": {"agree": 3, "disagree": 0}, "on_each_pair's_order": {"agree": 3, "disagree": 0}, "mean_difference": -0.0367, "mean_absolute_difference_as_percent_of_the_mean_size": 6.7, "mean_absolute_difference_in_changes_between_members_as_percent_of_their_mean_size": 8.3}, "RPBE against rev-vdW-DF2": {"on_each_member's_sign": {"agree": 3, "disagree": 0}, "on_each_pair's_order": {"agree": 3, "disagree": 0}, "mean_difference": -0.0167, "mean_absolute_difference_as_percent_of_the_mean_size": 30.9, "mean_absolute_difference_in_changes_between_members_as_percent_of_their_mean_size": 45.0}}}, {"quantity": "the barrier, as the rise from the reactants to the highest of them, the top and the products, in eV", "methods_and_checks": ["Plane-wave PAW DFT. rev-vdW-DF2 made the structures and vibrations, from starts that learned potentials proposed, and r²SCAN+rVV10, optB88-vdW and RPBE are single points on those structures. optB88-vdW is close kin to rev-vdW-DF2, so their agreement shows little, and RPBE has no dispersion, so it binds large fragments too weakly. A star marks what is adsorbed. Each fragment is alone in its cell on a clean face, where a film that grows is crowded and rough. Energies are electronic, with no zero-point energy unless they say so. Against 15 barriers of small molecules on Ru, Rh, Ir and NiAl, derived from measurements (three are those of functionals that match molecular beams, one of them RPBE), the mean absolute error was 0.41 eV (46% of the mean size) in rev-vdW-DF2, 0.50 (55%) in r²SCAN+rVV10, 0.35 (39%) in optB88-vdW and 0.16 (18%) in RPBE. On average rev-vdW-DF2 put the 7 from the gas 0.56 eV (77%) too low, the 5 splittings on the surface 0.29 eV (31%) too low and the 3 recombinations 0.28 eV (22%) too high. In rev-vdW-DF2, 29 differences between them of over 0.2 eV (0.87 on average) were 58% off, and 86% had the right sign. So rev-vdW-DF2 missed our pass mark (0.2 eV and 25%, with differences under 50% off and 85% right in sign). RPBE met it. Trends between faces are barely tested. No measured case had a halogen, a precursor or a large ligand, or was on Mo or a silicide. In all 26 whole reactions that were checked against tabulated enthalpies (of metal halides, carbonyls and RuO₄), all four methods put the way from the gaseous precursor to the film too far uphill, by a mean 1.6 to 1.9 eV a molecule (47% to 57% of the mean size). Their spread doesn't show this error, and how it's shared among the steps is unknown."], "members": [{"member": "Ir(100)", "note": "Ir(MeCp)(chd)* has a ring that lies on the slab, and holds its Ir by only one carbon, so it's well on the way to splitting. ", "rev-vdW-DF2": 1.1, "r²SCAN+rVV10": 1.15, "optB88-vdW": 1.01, "RPBE": 1.0}, {"member": "Ir(111)", "note": "On the lowest proposed path DFT couldn't converge this step's saddle, so the barrier is only an estimate, which may be too high or too low. Ir(MeCp)(chd)* is taken as it lands from the gas, with no full bond from its Ir to the slab. A form with one may be much lower, and may be the one in which it lands on another face.", "r²SCAN+rVV10": 1.04, "optB88-vdW": 1.1, "RPBE": 1.0}, {"member": "Ir(211)", "note": "Ir(MeCp)(chd)* has a ring that lies on the slab, and holds its Ir by only one carbon, so it's well on the way to splitting. ", "r²SCAN+rVV10": 2.27, "optB88-vdW": 2.22, "RPBE": 2.47}]}]}